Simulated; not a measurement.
{"formula": "Nb2Cr3Mn", "space_group": "R-3m", "property": "magnetic ordering temperature, exchange couplings and magnons", "method": {"name": "r²SCAN linear response, with a classical Monte Carlo", "program": "The DFT code and UppASD 6.0.2"}, "notes": ["The spins are turned slightly, with all the electrons free to relax, and the energy is mapped on E = −Σ J e·e over pairs of unit vectors, so a positive J favours parallel spins.", "The model leaves out anisotropy, which can hold a collinear order against a small gain.", "The Curie–Weiss temperature is much rougher than an ordering temperature, and can have the wrong sign where couplings compete.", "A coupling's neighbours are the number of such pairs that an atom of its first site has, on average.", "The remaining notes are on the crystal's structure and ground state.", "r²SCAN puts the magnetic metals Cr, Fe and Co too low in energy beside many of their compounds, so one that has been made can seem unstable, most of all where that element is among its competing phases.", "r²SCAN can give a metal moments that are too large, or that the real one lacks, and can choose the wrong order."], "caution": "Some of these results are doubtful; see the notes after them.", "structure": {"cell": {"a": 4.854, "c": 12.411}, "sites": [["Nb", "6c", 0, 0, 0.3765], ["Cr", "9d", 0.5, 0, 0.5], ["Mn", "3a", 0, 0, 0]], "relaxed_in": "r²SCAN", "starting_structure": "a calculated one from the Alexandria database"}, "values": {"curie_temperature_K": null, "mean_field_temperature_K": null, "curie_weiss_temperature_K": -448, "model_keeps_the_order": false, "magnon_bandwidth_meV": null, "mean_spins_with_what_they_induce_μB": {"Cr": 0.73, "Mn": 2.21}, "chief_couplings": [{"pair": "Cr–Cr", "distance_Å": 2.43, "neighbours": 2.67, "spins": "opposed", "J_meV": -49.2}, {"pair": "Cr–Cr", "distance_Å": 2.43, "neighbours": 1.33, "spins": "parallel", "J_meV": -27.5}, {"pair": "Cr–Cr", "distance_Å": 4.2, "neighbours": 4, "spins": "67% opposed", "J_meV": -4.2}, {"pair": "Cr–Cr", "distance_Å": 5.0, "neighbours": 6, "spins": "parallel", "J_meV": {"from": -3.4, "to": 0.4}}, {"pair": "Cr–Mn", "distance_Å": 2.5, "neighbours": 0.667, "spins": "opposed", "J_meV": -61.0}, {"pair": "Cr–Mn", "distance_Å": 2.5, "neighbours": 1.33, "spins": "parallel", "J_meV": 14.0}, {"pair": "Cr–Mn", "distance_Å": 4.25, "neighbours": 1.33, "spins": "parallel", "J_meV": 2.3}, {"pair": "Cr–Mn", "distance_Å": 4.25, "neighbours": 1.33, "spins": "opposed", "J_meV": -2.0}, {"pair": "Cr–Mn", "distance_Å": 4.25, "neighbours": 1.33, "spins": "parallel", "J_meV": -0.7}, {"pair": "Mn–Mn", "distance_Å": 4.85, "neighbours": 6, "spins": "parallel", "J_meV": -20.5}, {"pair": "Mn–Mn", "distance_Å": 5.0, "neighbours": 4, "spins": "parallel", "J_meV": 11.0}, {"pair": "Mn–Mn", "distance_Å": 5.0, "neighbours": 2, "spins": "parallel", "J_meV": -6.2}]}, "ground_state": {"method": "r²SCAN", "program": "dft", "energy_above_hull_meV_per_atom": 133, "magnetic_order": "ferrimagnetic", "kind_of_order_is_decided_in_this_method": false}, "notes_on_the_results": {"notes": ["In this calculation it is a metal. The moment on Nb (0.24 μB) counts as induced, and not as a spin. Induced moments are by Hirshfeld's partitioning.", "All of one atom's couplings add up to: Cr +148, Mn +129 meV. In such a sum each counts as positive where it favours this order. The model fades them out between 12 and 24 Å, and each sum is of the faded ones, though the chief couplings are given whole. Pairs that the crystal's symmetry relates have different couplings in this order, which no Heisenberg model on a rigid lattice would give. One cause may be that the order strains the cell, so that the pairs' lengths differ from those listed by up to 0.11 Å. The couplings are therefore averaged, and then add up to: Cr +34.5, Mn −84.5 meV. In the model, parallel spins lie 89 meV per spin above this order, with the structure held.", "Cooled in UppASD, the model ends in a spiral or canted state, 41 meV per spin below this order. That gain is 94.6% of the cooled state's energy. In that state the Cr–Cr pairs at 2.43 Å that are parallel in this order have a mean cosine of −0.50, and the Mn–Mn pairs at 4.85 Å that are parallel in this order have a mean cosine of −0.50. That is for the averaged couplings. With those that were calculated, a small turn lowers this order's energy.", "In a classical Monte Carlo (UppASD) the cooled state orders at 98 K, against 360 K in mean field. Since that state isn't the collinear order that was calculated, neither of its temperatures is given as a value. Couplings from small turns may not hold so far from the calculated order, so they suggest only that turning some spins would lower it. Pairs with the small moments of Cr carry 85% of the couplings. Such moments change their size as they turn, which the model leaves out, so the temperatures are rough. In a ferrimagnet the Curie–Weiss temperature describes only the susceptibility far above the transition, and says little about the transition itself.", "The response is on a k-mesh of 1,000 points, with a smearing of 0.1 eV.", "A metal's distant couplings converge slowly. In our test on 142 metals of up to 16 atoms, by the force theorem, a k-mesh 1.5 times as fine, with the couplings faded out by 36 Å, changed the mean-field temperature by a median 1%. It changed those stiffnesses and magnon speeds that we would give as values by a median 3%, and one in ten by over 14%, and it reversed the order's stability against small turns in 9 of the metals.", "The remaining notes are on the crystal's structure and ground state.", "The magnetic order is undecided, since the lowest states are too close to rank with confidence.", "In its magnetic order, a distortion strains the crystal by up to 2.9%, which is averaged out in the structure that is given."]}, "run_times": {"this_property": ["r²SCAN single point (6 atoms, 180 k-points, spin-polarised, light settings): 11 s on 4 vCPUs (AMD EPYC).", "r²SCAN single point with exchange couplings (6 atoms, 10×10×10 k-mesh, spin-polarised): 10 min on 8 vCPUs (Intel Xeon).", "UppASD, classical Heisenberg Monte Carlo temperature scan with the model's ground state (4 spins and 5,458 couplings per cell, supercells of some thousands of spins): 13 min on 4 vCPUs (Intel Xeon).", "Together these used 2.2 vCPU-hours."]}}